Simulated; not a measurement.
{"formula": "C14H18Cl2N6O6", "space_group": "P-1", "property": "effective masses", "method": {"name": "r²SCAN+rVV10 without spin–orbit coupling or phonons, as the bare bands' conductivity masses, averaged over each edge's carriers at 300 K", "program": "The DFT code and BoltzTraP2 26.3.1"}, "notes": ["A carrier's mass is the harmonic mean over directions.", "The distance to the next band is the least at one k-point, among the states within 0.1 eV of the edge.", "Values are capped at 50 mₑ. A heavier mass is only rough, and the interpolation's noise can make it far too light.", "Coordinates of k are in the reciprocal axes of the conventional cell.", "The remaining notes are on the crystal's structure and ground state.", "In a crystal of molecules, the gap in r²SCAN+rVV10 was typically 35 to 45% narrower than by G₀W₀ in our tests."], "values": {"electron_mass_mₑ": 6.6, "electron_masses_by_direction_mₑ": {"at 2° from a": 2.5, "at 3° from the normal to the ab plane": 24, "at 3° from b": "over 50"}, "electron_density_of_states_mass_mₑ": 7.2, "effective_density_of_conduction_states_at_300_K_per_cm3": 4.8e+20, "conduction_bottom_at": "near k = (0.5, 0.31, 0.38)", "distance_to_the_next_conduction_band_eV": 0.1, "hole_mass_mₑ": 4.6, "hole_masses_by_direction_mₑ": {"along [101]": 2.7, "at 25° from the normal to the bc plane": 3.9, "normal to the ac plane": 46}, "hole_density_of_states_mass_mₑ": 4.6, "effective_density_of_valence_states_at_300_K_per_cm3": 2.5e+20, "valence_top_at": "zone-boundary point k = (0.5, 0.5, 0)", "distance_to_the_next_valence_band_eV": 0.17}, "structure": {"cell": {"a": 4.949, "b": 8.434, "c": 10.684, "alpha": 81.01, "beta": 88.53, "gamma": 87.71}, "sites": [["C", "2i", 0.0005, 0.3084, 0.1585], ["C", "2i", 0.0856, 0.0122, 0.5553], ["C", "2i", 0.1025, 0.4579, 0.3085], ["C", "2i", 0.2143, 0.5913, 0.8829], ["C", "2i", 0.2511, 0.4585, 0.8186], ["C", "2i", 0.2972, 0.8804, 0.5872], ["C", "2i", 0.4853, 0.2136, 0.7974], ["H", "2i", 0.0397, 0.9823, 0.3594], ["H", "2i", 0.185, 0.1273, 0.5378], ["H", "2i", 0.2145, 0.5751, 0.449], ["H", "2i", 0.3406, 0.6108, 0.9595], ["H", "2i", 0.31, 0.1396, 0.8198], ["H", "2i", 0.3336, 0.8484, 0.1618], ["H", "2i", 0.4072, 0.3978, 0.4332], ["H", "2i", 0.4035, 0.1881, 0.3], ["H", "2i", 0.4906, 0.7553, 0.3049], ["O", "2i", 0.3158, 0.7602, 0.5357], ["O", "2i", 0.4553, 0.3562, 0.8558], ["O", "2i", 0.4615, 0.9067, 0.6761], ["N", "2i", 0.0961, 0.4318, 0.726], ["N", "2i", 0.1607, 0.3261, 0.2528], ["N", "2i", 0.2535, 0.4781, 0.4058], ["Cl", "2i", 0.075, 0.1424, 0.0843]], "relaxed_in": "r²SCAN+rVV10", "starting_structure": "a measured one from the Crystallography Open Database"}, "ground_state": {"method": "r²SCAN+rVV10", "program": "dft", "energy_above_hull_meV_per_atom": 219, "magnetic_order": "none"}, "notes_on_the_results": {"notes": ["Electrons, whose edge lies at a point near k = (0.5, 0.31, 0.38): 2.51 mₑ at 2° from a, 24.3 at 3° from the normal to the ab plane and 72 at 3° from b, with a harmonic mean of 6.62. Their density-of-states mass, with all bands and valleys, is 7.15 mₑ. At the edge's own wavevector, the next band lies 0.21 eV higher. Among the states within 0.1 eV of the edge, that vertical distance falls to about 0.10 eV."], "on_the_method": {"known_error": "We have no test on crystals of molecules or on bands as narrow as its electrons' and holes', whose masses depend strongly on the functional, and whose real carriers often hop as small polarons."}}, "run_times": {"this_property": ["r²SCAN+rVV10 single point with band energies, 5 runs (46 atoms, 24 k-points): from 8 s (bands at 1 k-point) to 29 s (bands at 320 k-points) on 16 vCPUs (AMD EPYC), summing to 93 s.", "BoltzTraP2, band interpolation and Boltzmann transport (46 atoms, 5 bands, 292 irreducible k-points): 2 s on 4 vCPUs (Intel Xeon).", "Together these used 25 vCPU-minutes."]}}